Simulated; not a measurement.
{"formula": "C8H14N2O9Sr", "space_group": "C2/c", "property": "surface energy and band edges", "of": {"face": "(0 0 1)", "terminations": ["SrO, with H at 0.33 Å, HO at 0.42 Å, H at 0.76 Å, H at 1.05 Å, H at 1.18 Å, C at 1.30 Å, C at 1.39 Å, CO at 1.51 Å, CHO2N at 1.72 Å, 2 H at 1.95 Å, CHO2N at 2.19 Å, CO at 2.40 Å, C at 2.51 Å, C at 2.61 Å, H at 2.73 Å, H at 2.86 Å, H at 3.15 Å, HO at 3.49 Å, H at 3.58 Å, SrO at 3.91 Å, H at 4.24 Å, HO at 4.33 Å, H at 4.67 Å, H at 4.96 Å, H at 5.09 Å, C at 5.21 Å, C at 5.30 Å and C2HO3N at 5.57 Å beneath it as cut", "H, with HO at 0.08 Å, H at 0.43 Å, H at 0.71 Å, H at 0.85 Å, C at 0.96 Å, C at 1.06 Å and CO at 1.18 Å beneath it as cut"]}, "method": {"name": "r²SCAN+rVV10 on a slab", "program": "dft"}, "notes": ["The cut breaks 5.1 Sr–O (2.57 to 2.89 Å) and 1.3 O–H (0.97 Å) bonds per nm², besides 2.6 H···O (1.74 Å) hydrogen bonds, for the two new faces together.", "The slab's two sides differ, so its energy and stress are their means, and any pair of numbers is in the order of the terminations.", "The slab is bare and stoichiometric. A learned potential (PET-OMat) chose its cut.", "The remaining notes are on the crystal's structure and ground state.", "The gap in r²SCAN+rVV10 is typically 20 to 30% too narrow, by our tests."], "caution": "Some of these results are doubtful; see the notes after them.", "structure": {"cell": {"a": 23.526, "b": 6.633, "c": 7.964, "beta": 100.95}, "sites": [["Sr", "4e", 0, 0.125, 0.25], ["C", "8f", 0.0912, 0.1765, 0.9411], ["C", "8f", 0.1375, 0.2603, 0.0839], ["C", "8f", 0.2142, 0.4284, 0.9738], ["C", "8f", 0.2267, 0.0767, 0.0717], ["O", "4e", 0, 0.5046, 0.25], ["O", "8f", 0.0406, 0.1687, 0.975], ["O", "8f", 0.0804, 0.2732, 0.4815], ["O", "8f", 0.1037, 0.1191, 0.8033], ["O", "8f", 0.1864, 0.4127, 0.446], ["N", "8f", 0.195, 0.2649, 0.0438], ["H", "8f", 0.011, 0.4066, 0.8474], ["H", "8f", 0.0873, 0.2227, 0.5986], ["H", "8f", 0.1175, 0.329, 0.4655], ["H", "8f", 0.1244, 0.4109, 0.1158], ["H", "8f", 0.1385, 0.1655, 0.1966], ["H", "8f", 0.2014, 0.0453, 0.5005], ["H", "8f", 0.2323, 0.0363, 0.2073]], "relaxed_in": "r²SCAN+rVV10", "starting_structure": "a measured one from the Crystallography Open Database", "slab": {"atoms": 204, "thickness_A": 23.5, "surface_cell": {"a": 6.63, "b": 12.22, "gamma": 74.3}}}, "values": {"mean_surface_energy_J_per_m2": null, "ionisation_energy_eV": null, "electron_affinity_eV": null}, "ground_state": {"method": "r²SCAN+rVV10", "program": "dft", "energy_above_hull_meV_per_atom": 127, "magnetic_order": "none"}, "notes_on_the_results": {"notes": ["As cut, the slab has an electric field inside, from a polar cut or from charge that passes between its sides, and it wasn't relaxed. Another termination of this face needn't have one. Such a field tilts a slab's levels, and makes its energy depend on its thickness. So its figures are unreliable, and none is given as a value.", "The remaining notes are on the crystal's structure and ground state.", "Its volume ends 5% smaller than in the measured structure from which it began."], "on_the_method": {"known_error": "None applies, since it gives no value."}}, "run_times": {"this_property": ["The learned potential PET-OMat, first guess at the structure, which DFT may not use (68 atoms): 21 s on 4 vCPUs (AMD EPYC).", "The learned potential PET-OMat, screening and relaxations of candidate slabs, 7 runs: from 9 s (at most 128 atoms) to 21 min (at most 200 atoms, 4 faces) on 16 vCPUs, summing to 52 min.", "r²SCAN+rVV10 single point, 25 runs: from 7 s (68 atoms, 24 k-points) to 13 min (204 atoms, 45 k-points, cell with vacuum) on 16 vCPUs, summing to 54 min.", "r²SCAN+rVV10 relaxation in a fixed cell, 6 runs (cell with vacuum): from 63 s (136 atoms, 9 k-points, 12 steps) to 3.8 min (136 atoms, 6 k-points, 19 steps) on 16 vCPUs, summing to 13 min.", "r²SCAN+rVV10 single point with band energies, 5 runs: from 4 s (68 atoms, 9 k-points, bands at 1 k-point) to 1.8 min (204 atoms, 8 k-points, bands at 17 k-points, cell with vacuum) on 16 vCPUs, summing to 5.0 min.", "HSE06 single point with band energies (68 atoms, 9 k-points, bands at 2 k-points): 22 s on 16 vCPUs (AMD EPYC).", "HSE06 single point, 3 runs (cell with vacuum): from 23 s (68 atoms, 4 k-points) to 69 s (136 atoms, 2 k-points) on 16 vCPUs (AMD EPYC), summing to 2.1 min.", "Together these used 34 vCPU-hours.", "These runs were for 7 cuts of its faces together."]}}